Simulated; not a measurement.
{"series": "H-WSTe (Te–W–S from the bottom) on one layer, antiparallel, on a common lattice", "what_changes": "the lower layer", "about": "These values are gathered from the members' own records, and the series may have further members that aren't given here. A pair of members is compared in the methods that have both. The methods disagree on it if two put it in opposite orders, each by more than any stated margin, and it's otherwise too close to tell if one is within that margin. Signs are counted likewise. A percentage is null where the mean size is within the margin. Agreement between methods doesn't show that they're right.", "quantities": [{"quantity": "the barrier to sliding out of the lower hollow, in meV per cell"}, {"quantity": "the binding energy, in meV/Å²"}, {"quantity": "the spacing in the lower hollow, in Å", "methods_and_checks": ["Plane-wave PAW DFT in VASP, for free-standing layers with static nuclei, each in its method's own structure. Any values in HSE06 or the RPA are instead single points on the r²SCAN+rVV10 structures. Each layer's type of structure is assumed, and it may never have been made in that form. r²SCAN+rVV10's steps are 10% off measured ones in bilayers and 20% in thicker stacks, for BN and dichalcogenides. It puts MoS₂'s above those of WS₂, MoSe₂ and WSe₂, where the one study of all four puts it lowest. Barriers, binding energies and gaps weren't checked against measurements, and the one wall's width that was is 51% too large. "], "members": [{"member": "H-WSTe (S–W–Te from the bottom)", "r²SCAN+rVV10": 3.619, "LDA": 3.369}, {"member": "MoSe₂", "r²SCAN+rVV10": 3.416, "LDA": 3.18}, {"member": "WSe₂", "r²SCAN+rVV10": 3.433, "LDA": 3.202}], "agreement": {"margin": 0.005, "all methods": {"on_each_member's_sign": {"agree": 3, "disagree": 0}, "on_each_pair's_order": {"agree": 3, "disagree": 0}}, "LDA against r²SCAN+rVV10": {"on_each_member's_sign": {"agree": 3, "disagree": 0}, "on_each_pair's_order": {"agree": 3, "disagree": 0}, "mean_difference": -0.239, "mean_absolute_difference_as_percent_of_the_mean_size": 6.8, "mean_absolute_difference_in_changes_between_members_as_percent_of_their_mean_size": 9.4}}}, {"quantity": "the gap in the hollow that is lower in r²SCAN+rVV10, in eV", "methods_and_checks": ["Plane-wave PAW DFT in VASP, for free-standing layers with static nuclei, each in its method's own structure. Any values in HSE06 or the RPA are instead single points on the r²SCAN+rVV10 structures. Each layer's type of structure is assumed, and it may never have been made in that form. r²SCAN+rVV10's steps are 10% off measured ones in bilayers and 20% in thicker stacks, for BN and dichalcogenides. It puts MoS₂'s above those of WS₂, MoSe₂ and WSe₂, where the one study of all four puts it lowest. Barriers, binding energies and gaps weren't checked against measurements, and the one wall's width that was is 51% too large. "], "members": [{"member": "H-WSTe (S–W–Te from the bottom)", "r²SCAN+rVV10": 1.156, "LDA": 1.051, "HSE06": 1.493}, {"member": "MoSe₂", "r²SCAN+rVV10": 0.511, "LDA": 0.792, "HSE06": 0.83}, {"member": "WSe₂", "r²SCAN+rVV10": 0.789, "LDA": 0.953, "HSE06": 1.125}], "agreement": {"margin": 0.02, "all methods": {"on_each_member's_sign": {"agree": 3, "disagree": 0}, "on_each_pair's_order": {"agree": 3, "disagree": 0}}, "LDA against r²SCAN+rVV10": {"on_each_member's_sign": {"agree": 3, "disagree": 0}, "on_each_pair's_order": {"agree": 3, "disagree": 0}, "mean_difference": 0.113, "mean_absolute_difference_as_percent_of_the_mean_size": 22.4, "mean_absolute_difference_in_changes_between_members_as_percent_of_their_mean_size": 59.8}, "HSE06 against r²SCAN+rVV10": {"on_each_member's_sign": {"agree": 3, "disagree": 0}, "on_each_pair's_order": {"agree": 3, "disagree": 0}, "mean_difference": 0.331, "mean_absolute_difference_as_percent_of_the_mean_size": 40.4, "mean_absolute_difference_in_changes_between_members_as_percent_of_their_mean_size": 2.8}}}, {"quantity": "the size of the change in the potential's step between the two hollow stackings, in mV", "methods_and_checks": ["Plane-wave PAW DFT in VASP, for free-standing layers with static nuclei, each in its method's own structure. Any values in HSE06 or the RPA are instead single points on the r²SCAN+rVV10 structures. Each layer's type of structure is assumed, and it may never have been made in that form. r²SCAN+rVV10's steps are 10% off measured ones in bilayers and 20% in thicker stacks, for BN and dichalcogenides. It puts MoS₂'s above those of WS₂, MoSe₂ and WSe₂, where the one study of all four puts it lowest. Barriers, binding energies and gaps weren't checked against measurements, and the one wall's width that was is 51% too large. "], "members": [{"member": "MoSe₂", "r²SCAN+rVV10": 14.7, "LDA": 7.5, "HSE06-D3(BJ)": 12.7}, {"member": "WSe₂", "r²SCAN+rVV10": 21.9, "LDA": 20.3, "HSE06-D3(BJ)": 19.0}], "agreement": {"margin": 1.0, "all methods": {"on_each_member's_sign": {"agree": 2, "disagree": 0}, "on_each_pair's_order": {"agree": 1, "disagree": 0}}, "LDA against r²SCAN+rVV10": {"on_each_member's_sign": {"agree": 2, "disagree": 0}, "on_each_pair's_order": {"agree": 1, "disagree": 0}, "mean_difference": -4.4, "mean_absolute_difference_as_percent_of_the_mean_size": 24.0, "mean_absolute_difference_in_changes_between_members_as_percent_of_their_mean_size": 77.8}, "HSE06-D3(BJ) against r²SCAN+rVV10": {"on_each_member's_sign": {"agree": 2, "disagree": 0}, "on_each_pair's_order": {"agree": 1, "disagree": 0}, "mean_difference": -2.45, "mean_absolute_difference_as_percent_of_the_mean_size": 13.4, "mean_absolute_difference_in_changes_between_members_as_percent_of_their_mean_size": 12.5}}}]}